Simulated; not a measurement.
{"formula": "Na3PaHf2S6", "space_group": "C2/m", "property": "plasma frequency and Fermi velocity", "method": {"name": "r²SCAN", "program": "The DFT code and BoltzTraP2 26.3.1", "known_error": "In our tests on 28 metals, its plasma frequencies missed the measured ones by 13% in the median and were mostly too high, most of all in the magnets Fe and FeSn, at 1.7 and 2.6 times the measured."}, "notes": ["BoltzTraP2 interpolated the bands from 638 irreducible k-points. The sums over the Fermi surface are at 300 K, without spin–orbit coupling, averaged over magnetic domains. The plasma frequency is Drude's, unscreened. All electrons are taken to have one mean free path λ, which isn't calculated. Correlations that make electrons heavier are left out.", "In reality an actinide's 5f bands are much changed by spin–orbit coupling and by correlation, which are left out, so these figures are only a rough guide wherever those bands reach the Fermi level.", "These are the figures of the magnetic order that is given, and can change much with that order.", "The remaining notes are on the crystal's structure and ground state.", "Few compounds of Pa have been made, so a missing competing phase is likelier than usual.", "A partly filled 5f shell has several states in r²SCAN, and a calculation can end in one that is up to 0.1 eV per atom above the lowest, with another gap and another ranking of the magnetic orders. In our tests, r²SCAN's volumes for metals with moments on uranium, plutonium or americium ran from 6% too small to 15% too large.", "The ground state's moments on protactinium are the spins alone, without the orbital moments that spin–orbit coupling brings. The real moments on protactinium, and their order, may be quite different, and in many such metals they vanish.", "DFT can miss strong correlation in the 5f bands of protactinium, so the real states at the Fermi level may be quite different.", "r²SCAN can give a metal moments that are too large, or that the real one lacks, and can choose the wrong order."], "caution": "The crystal's structure or ground state is in some doubt; see the notes after the results.", "values": {"plasma_frequency_eV": 1.67, "rms_fermi_velocity_1e5_m_per_s": 2.61, "resistivity_times_mean_free_path_1e-16_ohm_m2": 49.6, "lowest_plasma_frequency_eV": 0.68, "highest_plasma_frequency_eV": 2.1, "resistivity_times_mean_free_path_along_best_axis_1e-16_ohm_m2": 33.3, "resistivity_times_mean_free_path_along_worst_axis_1e-16_ohm_m2": 210}, "structure": {"cell": {"a": 6.469, "b": 11.195, "c": 7.121, "beta": 107.65}, "sites": [["Na", "2a", 0, 0, 0], ["Na", "4g", 0, 0.3367, 0], ["Pa", "2d", 0, 0.5, 0.5], ["Hf", "4h", 0, 0.1694, 0.5], ["S", "4i", 0.2263, 0, 0.7257], ["S", "8j", 0.2509, 0.3261, 0.728]], "relaxed_in": "r²SCAN", "starting_structure": "a calculated one from the Alexandria database"}, "ground_state": {"method": "r²SCAN", "program": "dft", "energy_above_hull_meV_per_atom": 62, "magnetic_order": "antiferromagnetic"}, "notes_on_the_results": {"notes": ["The plasma frequency is 2.10 eV along b, 1.88 along a and 0.68 normal to the ab plane, with a root mean square of 1.67. On their own k-mesh, these sums have 0.32 states per eV and atom at the Fermi level.", "The resistivity times λ is 33.3 × 10⁻¹⁶ Ω m² along b, 38.9 along a and 210 normal to the ab plane, with a harmonic mean of 49.6.", "The remaining notes are on the crystal's structure and ground state.", "In its magnetic order, a distortion shifts atoms by up to 0.04 Å, which is averaged out in the structure that is given."]}, "run_times": {"this_property": ["r²SCAN single point with band energies, 5 runs (24 atoms, 256 k-points, spin-polarised): from 1.7 min (bands at 226 k-points) to 5.6 min (bands at 638 k-points) on 16 vCPUs, summing to 17 min.", "BoltzTraP2, band interpolation and Boltzmann transport, 3 runs (24 atoms, 16 bands): from 3 s (86 irreducible k-points) to 6 s (638 irreducible k-points) on 4 vCPUs (AMD EPYC), summing to 12 s.", "Together these used 4.5 vCPU-hours."]}}